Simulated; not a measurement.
{"formula": "Cu2Zn7", "space_group": "P-31m", "property": "optical response and colour of a metal", "method": {"name": "r²SCAN", "program": "dft", "known_error": "In our tests on 21 metals, its reflectance near 633 nm missed the measured one by 4 percentage points in the median, but by 19 to 28 in copper, TiN and AuAl₂, and in an earlier test by 38 in VN."}, "notes": ["The spectrum is that of independent particles, without local fields or spin–orbit coupling. The free electrons' damping isn't calculated, but taken as 0.1 eV. The transitions between bands are smeared by 0.1 eV, and their lifetimes, which would smooth peaks and dips, are left out.", "A reflectance is a flat surface's at normal incidence, and the colour is that of its mirror reflection in daylight. They and ε are means over polarisations. The film is free-standing and has that mean ε, and the sunlight is AM1.5G. The sphere is far smaller than the wavelength, and a value for a range is a mean over photon energy.", "r²SCAN puts the filled d bands of Cu too high, so any transitions from them begin too low, in a true metal by some tenths of an eV.", "The lowest plasmon is taken as the first energy at which ε₁ rises through zero with an ε₂ under 2, or under 5 if that zero is sharp. The strongest peak of energy loss can lie far higher. Over 8 eV ε₁ often grazes zero, so the plasmon can be many eV wide, and another zero could have counted. Its energy hasn't been tested against measurement."], "structure": {"cell": {"a": 4.626, "c": 6.446}, "sites": [["Cu", "2c", "1/3", "2/3", 0], ["Zn", "1a", 0, 0, 0], ["Zn", "6k", 0.3367, 0, 0.3276]], "relaxed_in": "r²SCAN", "starting_structure": "a calculated one from the Alexandria database"}, "values": {"unscreened_plasma_energy_of_free_electrons_eV": 8.57, "polarisation_of_plasmon_and_onset": "none, as they are those of the mean ε", "lowest_plasmon_eV": 12.18, "interband_onset_eV": null, "reflectance_percent": {"450 nm": 79, "550 nm": 80, "633 nm": 81, "650 nm": 81}, "permittivity_at_633_nm": {"ε1": -28, "ε2": 23}, "interband_ε2": {"0.5 eV": 56, "0.75 eV": 33, "1 eV": 40, "1.25 eV": 42, "1.5 eV": 35, "2 eV": 21, "3 eV": 7.1, "5 eV": 4.5}, "plasmonic_quality_−ε1/ε2_at_633_nm": 1.2, "colour_CIELAB": {"L*": 92, "a*": 0, "b*": 0, "C*": 0}, "sunlight_absorbed_by_an_opaque_piece_percent": 18, "daylight_through_a_10_nm_film_percent": 16, "width_of_hyperbolic_range_eV": 0.0, "absorption_of_a_small_sphere_in_water_um2_per_um3": {"400 to 700 nm": 8.5, "700 to 1350 nm": 2.0}, "mean_interband_ε2_from_800_to_2500_nm": 40}, "ground_state": {"method": "r²SCAN", "program": "dft", "energy_above_hull_meV_per_atom": 59, "magnetic_order": "none"}, "notes_on_the_results": {"notes": ["The free electrons' plasma energy is 8.57 eV (8.5 across c and 8.6 along c). With the transitions between bands, the lowest plasmon lies at 12.18 eV, where the mean ε₁ rises through zero and ε₂, with the free electrons' part, is 0.97.", "Up to 8 eV, the mean ε₂ of the transitions between bands has a local peak of 9.8 at 3.8 eV. It is already over 1 at 0.3 eV, the lowest energy that is looked at, so no onset is given. A clear window, in which it stays under 1 just above the plasmon, is looked for only where the plasmon lies under 5 eV.", "At 633 nm, depending on the polarisation, it reflects 83% across c and 76% along c, a contrast of 7 points.", "Between 0.5 and 5 eV, a small sphere of it in water absorbs with its most prominent peak at 3.56 eV, where its cross-section for each volume is 47 μm² per μm³ and ε is −6.1 + 6.8i for the polarisation that absorbs most. By 5 eV that cross-section has risen further, to 81. The sphere's plasmon needs ε₁ near −3.5 and a small ε₂."]}, "run_times": {"this_property": ["r²SCAN single point with independent-particle optics (9 atoms, 700 k-points, 100 bands, k·p interpolation between the k-points): 96 s on 4 vCPUs (AMD EPYC)."]}}